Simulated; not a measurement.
{"formula": "PdInF6", "space_group": "P-1", "property": "infrared spectrum", "method": {"name": "r²SCAN, from the harmonic vibrations at Γ and the Born charges, with those charges from Berry phases, and with the electronic permittivity in HSE06", "program": "dft", "known_error": "In our tests of r²SCAN on 200 measured infrared and Raman lines of 41 crystals, half of the frequencies were within 1.6% and nine in ten within 7%, soft ones worst, but no intensity was compared with a measurement; none of those tests was on a magnet."}, "notes": ["In our tests HSE06's electronic permittivity was 5% below the measured one in MnO, and 7 to 25% below PBEsol+U's in four oxides.", "By symmetry, the optical modes are 9Ag, seen in Raman spectra alone; and 12Au, seen in infrared spectra alone.", "Only a few kinds of bond are examined in naming a mode's motion, so it may also stretch others.", "The lines are at their harmonic, transverse frequencies. Stability away from Γ wasn't calculated. Intensities are areas, averaged over directions and for a mole of the formula as it's written. A relative one has the largest as 100, and is null where symmetry forbids the line. Only the main shares of the kinetic energy are given.", "The remaining notes are on the crystal's structure and ground state.", "r²SCAN can choose the wrong magnetic order, or give one to a crystal that really has none."], "caution": "Some of these results are doubtful; see the notes after them.", "values": {"infrared_active_lines": 12, "strongest_line_cm-1": 530, "its_intensity_km_per_mol": 594, "total_intensity_km_per_mol": 2187, "highest_polar_longitudinal_frequency_cm-1": 628, "lines": [{"frequency_cm-1": 124, "symmetry": "Au", "relative_intensity": 11, "raman_active": false, "kinetic_energy": "F 86%"}, {"frequency_cm-1": 124, "symmetry": "Ag", "relative_intensity": null, "raman_active": true, "kinetic_energy": "F 100%"}, {"frequency_cm-1": 142, "symmetry": "Ag", "relative_intensity": null, "raman_active": true, "kinetic_energy": "F 100%"}, {"frequency_cm-1": 155, "symmetry": "Au", "relative_intensity": 6, "raman_active": false, "kinetic_energy": "F 48%, In 34%, Pd 17%"}, {"frequency_cm-1": 159, "symmetry": "Au", "relative_intensity": 12, "raman_active": false, "kinetic_energy": "F 51%, In 40%"}, {"frequency_cm-1": 173, "symmetry": "Au", "relative_intensity": 11, "raman_active": false, "kinetic_energy": "In 43%, F 33%, Pd 24%"}, {"frequency_cm-1": 202, "symmetry": "Au", "relative_intensity": 2, "raman_active": false, "kinetic_energy": "F 69%, Pd 19%"}, {"frequency_cm-1": 218, "symmetry": "Ag", "relative_intensity": null, "raman_active": true, "kinetic_energy": "F 100%"}, {"frequency_cm-1": 225, "symmetry": "Au", "relative_intensity": 4, "raman_active": false, "kinetic_energy": "F 77%, Pd 22%"}, {"frequency_cm-1": 243, "symmetry": "Ag", "relative_intensity": null, "raman_active": true, "kinetic_energy": "F 100%"}, {"frequency_cm-1": 260, "symmetry": "Ag", "relative_intensity": null, "raman_active": true, "kinetic_energy": "F 100%"}, {"frequency_cm-1": 283, "symmetry": "Ag", "relative_intensity": null, "raman_active": true, "kinetic_energy": "F 100%"}, {"frequency_cm-1": 301, "symmetry": "Au", "relative_intensity": 24, "raman_active": false, "kinetic_energy": "F 50%, Pd 39%", "motion": "stretches Pd–F"}, {"frequency_cm-1": 319, "symmetry": "Ag", "relative_intensity": null, "raman_active": true, "kinetic_energy": "F 100%", "motion": "stretches Pd–F and In–F"}, {"frequency_cm-1": 343, "symmetry": "Au", "relative_intensity": 9, "raman_active": false, "kinetic_energy": "F 69%, In 16%", "motion": "stretches In–F"}, {"frequency_cm-1": 355, "symmetry": "Au", "relative_intensity": 14, "raman_active": false, "kinetic_energy": "F 71%, Pd 16%", "motion": "stretches In–F"}, {"frequency_cm-1": 449, "symmetry": "Ag", "relative_intensity": null, "raman_active": true, "kinetic_energy": "F 100%", "motion": "stretches In–F and Pd–F"}, {"frequency_cm-1": 499, "symmetry": "Au", "relative_intensity": 92, "raman_active": false, "kinetic_energy": "F 84%", "motion": "stretches In–F"}, {"frequency_cm-1": 530, "symmetry": "Au", "relative_intensity": 100, "raman_active": false, "kinetic_energy": "F 79%, Pd 21%", "motion": "stretches Pd–F"}, {"frequency_cm-1": 534, "symmetry": "Au", "relative_intensity": 84, "raman_active": false, "kinetic_energy": "F 80%, Pd 19%", "motion": "stretches Pd–F"}, {"frequency_cm-1": 582, "symmetry": "Ag", "relative_intensity": null, "raman_active": true, "kinetic_energy": "F 100%", "motion": "stretches Pd–F and In–F"}]}, "structure": {"cell": {"a": 5.029, "b": 5.09, "c": 5.563, "alpha": 89.71, "beta": 63.46, "gamma": 61.86}, "sites": [["Pd", "1a", 0, 0, 0], ["In", "1g", 0, 0.5, 0.5], ["F", "2i", 0.1456, 0.0948, 0.2445], ["F", "2i", 0.1605, 0.236, 0.7566], ["F", "2i", 0.4917, 0.4103, 0.2561]], "relaxed_in": "r²SCAN", "starting_structure": "a calculated one from the Alexandria database"}, "ground_state": {"method": "r²SCAN", "program": "dft", "energy_above_hull_meV_per_atom": 50, "magnetic_order": "antiferromagnetic"}, "notes_on_the_results": {"notes": ["The second strongest line, at 499 cm⁻¹, is 92% as strong as the strongest, so a small error could make them change places.", "The Born charges, as means over directions and each element's atoms, are 2.88 for Pd, 3.68 for In and −1.09 for F. A line's dipole needn't follow from the mean Born charges, since their principal values run from −2.18 to −0.46 for F.", "The remaining notes are on the crystal's structure and ground state.", "Without a U, the gap in r²SCAN of a compound with moments on an open d shell can be several times too narrow."]}, "run_times": {"this_property": ["r²SCAN finite-difference Γ-point phonons with their ground state (16 atoms, 96 k-points, spin-polarised): 6.7 min on 16 vCPUs (Intel Xeon).", "r²SCAN single point with Berry-phase polarisation, 25 runs (16 atoms, 280 k-points, spin-polarised): 20 to 91 s each on 16 vCPUs, summing to 24 min.", "HSE06 single point (16 atoms, 36 k-points, spin-polarised): 46 s on 16 vCPUs (Intel Xeon).", "HSE06 DFPT permittivity and Born charges with their ground state (16 atoms, 36 k-points, further k-points of its own for the field's response, spin-polarised): 9.8 min on 32 vCPUs (Intel Xeon).", "Together these used 14 vCPU-hours."]}}